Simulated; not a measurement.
{"formula": "AuSnIrS3", "space_group": "Cmcm", "property": "electric field gradients and quadrupole couplings", "method": {"name": "r²SCAN", "program": "dft", "known_error": "These runs use's own PAW data, which differ from the ground state's."}, "notes": ["The gradients are for atoms at rest. Vzz is the tensor's principal value of largest size. A coupling is the size of eQVzz/h, for the isotope's tabulated quadrupole moment Q (Stone, IAEA, INDC(NDS)-0833, 2021). A site's number counts its element's sites in the structure's order.", "Spin–orbit coupling is left out, which can move the gradients at and beside Au, Sn and Ir. In our tests it moved some heavy elements' by next to nothing, and Bi's in Bi₂Se₃ by over half."], "caution": "Some of these results are doubtful; see the notes after them.", "structure": {"cell": {"a": 3.599, "b": 15.269, "c": 8.995}, "sites": [["Au", "4c", 0, 0.302, 0.25], ["Sn", "4c", 0, 0.6681, 0.25], ["Ir", "4a", 0, 0, 0], ["S", "4c", 0, 0.045, 0.25], ["S", "8f", 0, 0.3985, 0.0276]], "relaxed_in": "r²SCAN", "starting_structure": "a calculated one from the Open Quantum Materials Database"}, "values": {"sites": {"Au": {"Vzz_1e21_V_per_m2": 32.6, "asymmetry": 0.58, "Vzz_axis": "along a", "isotope": "197Au", "quadrupole_coupling_size_MHz": 431, "highest_NQR_line_MHz": 228}, "Sn": {"Vzz_1e21_V_per_m2": -16.0, "asymmetry": 0.42}, "Ir": {"Vzz_1e21_V_per_m2": -9.7, "asymmetry": 0.96, "isotope": "191Ir", "quadrupole_coupling_size_MHz": 191, "highest_NQR_line_MHz": 109}, "S1": {"Vzz_1e21_V_per_m2": -6.67, "asymmetry": 0.64, "isotope": "33S", "quadrupole_coupling_size_MHz": 11.2, "highest_NQR_line_MHz": 5.97}, "S2": {"Vzz_1e21_V_per_m2": -3.69, "asymmetry": 0.04, "isotope": "33S", "quadrupole_coupling_size_MHz": 6.2, "highest_NQR_line_MHz": 3.1}}}, "ground_state": {"method": "r²SCAN", "program": "dft", "energy_above_hull_meV_per_atom": 84, "magnetic_order": "none"}, "notes_on_the_results": {"notes": ["By Löwdin's projections in the DFT code, Au's d orbitals hold 9.69 electrons, and dxy + dx²−y² − (dxz + dyz)/2 − dz² is −0.01, with z along the axis of Vzz. These counts move charge from anions to cations, so they compare only between sites with like neighbours, and to about 0.03 electron. A positive imbalance makes Vzz more positive, but uneven p orbitals, which aren't counted, often outweigh it.", "The gradient at Au is less sure than the known error says. Those of linear gold(I) were 11 to 38% too small, and those of square-planar gold(III) up to 1.9 mm/s off, most of all where the measured one is near zero.", "The gradient at Ir is less sure than the known error says.", "At Sn, Ir, S1 and S2, a coarser mesh of k-points may change the gradient by up to a quarter, or by 0.04 × 10²¹ V/m² where it is small.", "Where the asymmetry is near 1, Vzz's sign and axis say little."]}, "run_times": {"this_property": ["r²SCAN single point with electric field gradients (12 atoms, 900 k-points): 2.0 min on 4 vCPUs (Intel Xeon).", "r²SCAN single point with electric field gradients on a coarser k-mesh as a check (12 atoms, 432 k-points): 23 s on 4 vCPUs (Intel Xeon).", "r²SCAN single point (12 atoms, 432 k-points): 16 s on 16 vCPUs (AMD EPYC).", "Together these used 14 vCPU-minutes."]}}